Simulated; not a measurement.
{"material": "amorphous SiO₂/largely crystalline HfO₂ with an oxide layer of 75% Th and 25% Sr", "family": "dipole layers between amorphous silica and largely crystalline hafnia", "design": {"dopant": "Sr", "codopant": "Th", "share": 75}, "added_cations_1e14_per_cm2": {"Sr": 1.81, "Th": 5.44}, "method": "Learned potentials made this structure. NEP89 quenched the two films, and PET-MAD relaxed them, and then, with every mass set to 25 u, melted the middle of the stack at 5000 K, held it at 3200 K for 4.5 ps, cooled it to 1400 K in 9 ps and then to 100 K, and relaxed it. r²SCAN at 500 eV (PAW, Γ point, dipole correction) then relaxed it for up to 12 steps, towards 0.12 eV/Å. Atoms tagged 0 stayed where the potentials put them, and those tagged 2 moved as one body. The undoped stacks' and crystalline oxides' values were calculated beforehand in the DFT code, with the same PAW files. A threshold shift is the vacuum step of a blank, which is the same stack with a layer of HfO₂, less this stack's.", "check_against_measurements": "This method missed its check: for six elements, differences between mean shifts were 0.32 V off, where 0.25 was allowed and predicting no change gives 0.44. That supports a large change's direction, and not its size. The other quantities are unchecked. Measured with Sr alone, in other stacks: the most negative of five caps of unknown dose (Kirsch et al., Applied Physics Letters, 2008), whose shifts were 0.25 to 0.6 V in size (Sivasubramani et al., VLSI Symposium 2007). No measured shift was compared for Th.", "limits": "There is no silicon channel, gate metal or fixed charge, and the layer was put at the interface by hand. The potentials have no explicit long-range electrostatics. PET-MAD's energies favour large dipoles more than r²SCAN's do, so it probably exaggerates differences between layers. The slab's free faces can set its gap. The melt's height is fixed by an assumed volume for each oxide, which the added thickness mostly repeats.", "note": "This is one small glass. Its step scatters from glass to glass by 0.6 to 1.2 V, depending on the layer, so only the mean of many is a prediction. A state's shares are as the DFT code divides it among the atoms, and another division would give other shares.", "zero_of_the_shifts": "The blank only adds HfO₂ to HfO₂, which should shift nothing, yet its vacuum step lies 0.26 ± 0.05 V from that of the stack with no layer, for an unknown cause. So the zero of these shifts is unsure by about that much, and those from the blank were mostly more negative than the measured ones.", "threshold_shift_of_all_cells_V": {"mean": -0.555, "standard_error": 0.072, "cells": 128, "mean_from_the_stack_with_no_layer": -0.291}, "r2SCAN": {"vacuum_step_hafnia_less_silica_eV": -0.032, "slab_gap_eV": 2.603, "highest_filled_state_shares": {"Si": 0.0, "O": 0.94, "Hf": 0.06, "Th": 0.0, "Sr": 0.0}, "lowest_empty_state_shares": {"Si": 0.46, "O": 0.53, "Hf": 0.0, "Th": 0.0, "Sr": 0.0}, "threshold_shift_V": -1.763, "largest_force_left_eV_per_angstrom": 0.04, "dopants": {"Sr": {"effective_coordination_number": 5.71, "oxygen_bond_angstrom": 2.657, "share_of_its_oxygens_on_Si": 0.67, "share_of_its_oxygens_on_Hf": 0.33}, "Th": {"effective_coordination_number": 6.05, "oxygen_bond_angstrom": 2.361, "share_of_its_oxygens_on_Si": 0.5, "share_of_its_oxygens_on_Hf": 0.57}}, "Si_O_Si_bridges": 40, "oxygens_on_one_Si": 15, "O_O_bonds": 0}, "structure_from_the_learned_potentials": {"cell_angstrom": [10.5, 10.5, 30.0], "elements": "Si O O Si O O Si O O O O O O O O O O O Si Si O Si O O O O Si Si O O Si O O Si Si O Si O Si Si O O O O Si Si O O O O O O O Si Si O O O Si Si Si O O Si O O O Si O O O Si O O O O Hf O O O O Hf O O O O Hf O O O O O O Hf O Hf O O Hf O O O O Hf Hf Hf Hf Hf O Hf Hf Hf Hf O Hf Hf Hf O Hf O O O O Hf O Hf O O O O O O O O O O Hf O O Hf O Hf O O O O O Th O O O O O O Th Th O Th O Th O O Th O Sr Sr", "tags": "0010011010001101100100001001101110110010011110000110110111001001011101011112112111121122221212222122122211212111212211221112211122121222112221121111111111111111111111", "positions_angstrom": [[9.808, 4.388, 6.244], [6.827, 3.411, 8.038], [6.56, 4.714, 10.304], [0.954, 9.727, 6.692], [6.502, 7.398, 5.696], [3.205, 8.372, 9.518], [2.852, 4.505, 9.434], [2.878, 5.903, 8.6], [7.946, 7.282, 10.054], [0.759, 0.532, 5.706], [5.803, 4.938, 6.248], [9.678, 7.114, 7.699], [3.99, 5.693, 13.216], [5.248, 1.831, 14.321], [9.866, 4.404, 7.859], [2.173, 7.118, 11.629], [9.589, 1.414, 12.342], [4.779, 7.23, 7.533], [6.358, 0.833, 6.68], [8.542, 8.728, 15.231], [8.28, 4.0, 5.85], [10.03, 7.358, 6.136], [0.396, 3.266, 5.751], [7.738, 0.859, 7.578], [0.672, 3.05, 13.813], [0.888, 8.255, 6.01], [6.811, 3.658, 6.441], [6.578, 6.42, 10.617], [4.426, 8.428, 11.913], [4.859, 0.7, 7.396], [10.426, 4.308, 9.394], [5.124, 6.667, 9.916], [8.647, 2.46, 14.543], [3.263, 0.778, 7.83], [5.82, 3.996, 9.114], [3.041, 4.689, 11.019], [3.914, 7.117, 8.876], [10.159, 9.804, 7.714], [4.001, 0.826, 13.82], [6.037, 6.415, 6.891], [4.265, 3.652, 8.857], [1.095, 5.839, 18.8], [3.5, 1.183, 12.265], [1.488, 3.769, 9.12], [2.713, 5.698, 12.279], [0.844, 1.93, 6.556], [7.196, 6.24, 8.049], [6.655, 10.052, 5.698], [10.175, 5.834, 5.57], [1.174, 1.546, 10.858], [10.306, 5.613, 10.268], [2.39, 1.992, 7.119], [2.106, 9.723, 11.344], [2.562, 0.743, 10.984], [7.415, 8.677, 6.093], [6.776, 6.658, 12.143], [9.669, 3.096, 10.218], [3.264, 0.886, 9.49], [9.21, 0.554, 8.225], [8.287, 7.394, 8.468], [10.06, 1.649, 10.806], [6.299, 2.237, 5.835], [8.869, 8.301, 5.448], [3.046, 8.421, 11.167], [10.222, 1.77, 7.756], [2.834, 7.846, 14.905], [4.877, 9.953, 14.013], [10.019, 1.911, 13.829], [7.6, 8.695, 7.735], [9.255, 0.56, 9.855], [2.43, 9.941, 7.36], [0.976, 4.503, 14.481], [8.345, 1.256, 18.778], [6.159, 5.655, 20.934], [7.484, 9.333, 18.753], [6.261, 9.084, 24.54], [3.044, 9.297, 19.332], [9.462, 0.167, 20.864], [2.762, 9.087, 24.542], [8.257, 7.697, 16.482], [2.835, 7.754, 20.612], [9.541, 9.625, 19.22], [6.767, 5.799, 14.553], [4.507, 6.682, 22.538], [2.585, 5.261, 20.881], [4.486, 5.37, 18.642], [4.506, 2.684, 24.114], [9.759, 6.646, 24.499], [1.009, 9.406, 22.729], [2.759, 3.832, 24.552], [6.815, 1.612, 16.652], [6.257, 1.391, 24.485], [8.396, 10.269, 15.808], [2.76, 0.021, 23.009], [1.001, 1.436, 22.529], [6.261, 0.022, 23.012], [4.505, 1.431, 22.528], [0.958, 8.925, 19.586], [9.76, 0.026, 23.015], [9.761, 9.089, 24.547], [9.99, 5.386, 20.913], [4.51, 9.404, 22.723], [8.009, 1.435, 22.533], [4.511, 7.938, 24.119], [6.348, 0.566, 18.455], [8.434, 2.112, 20.587], [1.007, 2.684, 24.119], [6.424, 0.155, 15.229], [6.254, 3.833, 24.542], [0.886, 7.038, 20.421], [8.105, 5.966, 20.378], [1.099, 3.887, 19.736], [8.012, 7.938, 24.12], [2.685, 8.828, 17.421], [6.257, 5.272, 23.018], [2.758, 5.273, 23.024], [4.232, 1.658, 20.379], [9.904, 8.447, 14.427], [1.01, 7.94, 24.124], [9.757, 1.393, 24.49], [7.921, 4.102, 16.893], [4.86, 8.03, 19.138], [7.184, 8.844, 14.316], [9.759, 5.276, 23.025], [8.012, 6.684, 22.537], [4.308, 6.373, 20.355], [10.225, 2.755, 20.537], [6.234, 0.802, 20.621], [8.01, 4.158, 22.732], [8.013, 9.407, 22.727], [2.959, 0.165, 20.871], [2.76, 6.645, 24.495], [9.362, 7.554, 19.772], [2.755, 1.391, 24.48], [1.008, 4.159, 22.737], [6.262, 6.642, 24.49], [6.234, 4.308, 18.231], [0.207, 3.528, 17.869], [4.505, 4.155, 22.727], [8.007, 2.686, 24.119], [9.757, 3.835, 24.551], [6.377, 7.905, 17.689], [4.268, 0.422, 18.715], [1.005, 6.687, 22.541], [2.847, 0.796, 14.956], [1.36, 5.351, 13.125], [10.474, 10.446, 17.563], [5.277, 7.484, 13.836], [2.729, 2.769, 19.506], [7.844, 3.977, 19.772], [5.788, 9.749, 16.842], [5.188, 4.009, 16.51], [5.152, 7.124, 16.317], [7.291, 6.23, 18.512], [2.998, 6.559, 16.709], [1.316, 9.408, 15.642], [0.731, 7.254, 16.57], [9.717, 5.794, 17.115], [5.539, 2.599, 18.956], [6.668, 3.803, 14.899], [10.067, 5.112, 15.011], [2.109, 4.567, 15.639], [9.329, 1.832, 16.816], [0.09, 0.855, 14.907], [9.807, 6.722, 12.299], [3.299, 2.523, 16.914]]}, "structure_after_r2SCAN": {"cell_angstrom": [10.5, 10.5, 30.0], "elements": "Si O O Si O O Si O O O O O O O O O O O Si Si O Si O O O O Si Si O O Si O O Si Si O Si O Si Si O O O O Si Si O O O O O O O Si Si O O O Si Si Si O O Si O O O Si O O O Si O O O O Hf O O O O Hf O O O O Hf O O O O O O Hf O Hf O O Hf O O O O Hf Hf Hf Hf Hf O Hf Hf Hf Hf O Hf Hf Hf O Hf O O O O Hf O Hf O O O O O O O O O O Hf O O Hf O Hf O O O O O Th O O O O O O Th Th O Th O Th O O Th O Sr Sr", "tags": "0010011010001101100100001001101110110010011110000110110111001001011101011112112111121122221212222122122211212111212211221112211122121222112221121111111111111111111111", "positions_angstrom": [[9.808, 4.388, 6.244], [6.827, 3.411, 8.038], [6.559, 4.702, 10.305], [0.954, 9.727, 6.692], [6.502, 7.398, 5.696], [3.254, 8.44, 9.42], [2.846, 4.515, 9.452], [2.878, 5.903, 8.6], [7.897, 7.314, 10.046], [0.759, 0.532, 5.706], [5.803, 4.938, 6.248], [9.678, 7.114, 7.699], [3.972, 5.73, 13.251], [4.978, 2.074, 14.14], [9.866, 4.404, 7.859], [2.371, 7.156, 11.504], [9.409, 1.424, 12.254], [4.779, 7.23, 7.533], [6.358, 0.833, 6.68], [8.28, 9.038, 15.053], [8.28, 4.0, 5.85], [10.03, 7.358, 6.136], [0.396, 3.266, 5.751], [7.738, 0.859, 7.578], [0.339, 3.28, 13.493], [0.888, 8.255, 6.01], [6.811, 3.658, 6.441], [6.556, 6.412, 10.611], [4.554, 8.598, 11.74], [4.859, 0.7, 7.396], [10.38, 4.349, 9.416], [5.1, 6.631, 9.914], [8.315, 2.686, 14.292], [3.263, 0.778, 7.83], [5.815, 3.977, 9.123], [3.083, 4.684, 11.031], [3.914, 7.117, 8.876], [10.159, 9.804, 7.714], [3.753, 1.041, 13.699], [6.037, 6.415, 6.891], [4.265, 3.652, 8.857], [0.702, 6.097, 18.54], [3.313, 1.392, 12.143], [1.455, 3.809, 9.172], [2.732, 5.749, 12.245], [0.844, 1.93, 6.556], [7.196, 6.24, 8.049], [6.655, 10.052, 5.698], [10.175, 5.834, 5.57], [1.031, 1.5, 10.727], [10.188, 5.654, 10.268], [2.39, 1.992, 7.119], [2.128, 9.756, 11.29], [2.455, 0.796, 10.902], [7.415, 8.677, 6.093], [6.755, 6.598, 12.145], [9.58, 3.118, 10.164], [3.239, 0.93, 9.46], [9.21, 0.554, 8.225], [8.287, 7.394, 8.468], [9.934, 1.667, 10.751], [6.299, 2.237, 5.835], [8.869, 8.301, 5.448], [3.137, 8.512, 11.069], [10.222, 1.77, 7.756], [2.556, 8.044, 14.679], [4.6, 10.162, 13.883], [9.723, 2.12, 13.685], [7.6, 8.695, 7.735], [9.153, 0.547, 9.833], [2.43, 9.941, 7.36], [0.717, 4.671, 14.251], [7.967, 1.479, 18.563], [5.768, 5.91, 20.686], [7.079, 9.584, 18.607], [5.856, 9.344, 24.292], [2.651, 9.529, 19.12], [9.08, 0.409, 20.636], [2.358, 9.347, 24.294], [8.008, 8.058, 16.343], [2.442, 7.979, 20.368], [9.163, 9.865, 18.996], [6.688, 6.158, 14.617], [4.102, 6.941, 22.29], [2.177, 5.5, 20.624], [4.114, 5.607, 18.395], [4.101, 2.943, 23.866], [9.354, 6.905, 24.251], [0.604, 9.666, 22.481], [2.354, 4.092, 24.304], [6.459, 1.884, 16.445], [5.852, 1.65, 24.237], [8.111, 10.577, 15.598], [2.355, 0.281, 22.761], [0.596, 1.696, 22.281], [5.856, 0.282, 22.764], [4.1, 1.691, 22.281], [0.576, 9.162, 19.355], [9.356, 0.285, 22.767], [9.356, 9.349, 24.299], [9.599, 5.616, 20.656], [4.105, 9.664, 22.475], [7.605, 1.694, 22.285], [4.106, 8.197, 23.871], [5.974, 0.827, 18.223], [8.048, 2.355, 20.355], [0.602, 2.943, 23.871], [6.16, 0.439, 15.032], [5.849, 4.092, 24.294], [0.489, 7.276, 20.171], [7.717, 6.201, 20.142], [0.713, 4.143, 19.476], [7.607, 8.198, 23.872], [2.34, 9.007, 17.21], [5.852, 5.532, 22.77], [2.353, 5.533, 22.777], [3.834, 1.9, 20.13], [9.628, 8.738, 14.235], [0.605, 8.2, 23.876], [9.352, 1.653, 24.242], [7.606, 4.318, 16.648], [4.504, 8.264, 18.941], [6.952, 9.12, 14.098], [9.354, 5.535, 22.778], [7.608, 6.944, 22.289], [3.916, 6.607, 20.117], [9.835, 3.006, 20.268], [5.839, 1.106, 20.377], [7.605, 4.418, 22.484], [7.608, 9.666, 22.479], [2.563, 0.416, 20.625], [2.355, 6.904, 24.247], [8.973, 7.794, 19.533], [2.35, 1.65, 24.232], [0.604, 4.419, 22.489], [5.858, 6.902, 24.242], [5.88, 4.548, 17.981], [-0.168, 3.808, 17.61], [4.1, 4.415, 22.479], [7.602, 2.946, 23.871], [9.352, 4.094, 24.303], [6.029, 8.172, 17.53], [3.891, 0.641, 18.478], [0.6, 6.946, 22.293], [2.572, 1.023, 14.796], [1.3, 5.51, 12.972], [10.128, 10.7, 17.38], [5.144, 7.689, 13.77], [2.335, 3.014, 19.249], [7.425, 4.204, 19.536], [5.498, 9.994, 16.619], [4.868, 4.309, 16.23], [4.825, 7.393, 16.132], [6.946, 6.458, 18.252], [2.68, 6.741, 16.476], [1.057, 9.616, 15.443], [0.439, 7.435, 16.266], [9.348, 6.064, 16.815], [5.096, 2.853, 18.661], [6.362, 4.121, 14.655], [9.803, 5.37, 14.653], [1.776, 4.671, 15.469], [9.012, 2.106, 16.665], [-0.163, 1.187, 14.839], [9.481, 6.767, 12.37], [3.052, 2.746, 16.721]]}, "run_times": ["melt and quench of 2 cells with the learned potential PET-MAD, 64 runs (166 atoms): 2,112 to 5,669 s each on 4 vCPUs (AMD EPYC, Intel Xeon).", "r²SCAN relaxation, 128 runs (166 atoms): 172 to 1,540 s each on 16 vCPUs (AMD EPYC, Intel Xeon).", "HSE06 single point, 4 runs (166 atoms): 456 to 964 s each on 16 vCPUs (AMD EPYC, Intel Xeon)."]}